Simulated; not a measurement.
{"formula": "ScTi2Ru", "space_group": "Immm", "property": "plasma frequency and Fermi velocity", "method": {"name": "r²SCAN", "program": "The DFT code and BoltzTraP2 26.3.1", "known_error": "In our tests on 28 metals, its plasma frequencies missed the measured ones by 13% in the median and were mostly too high, most of all in the magnets Fe and FeSn, at 1.7 and 2.6 times the measured."}, "notes": ["BoltzTraP2 interpolated the bands from 454 irreducible k-points. The sums over the Fermi surface are at 300 K, without spin–orbit coupling. The plasma frequency is Drude's, unscreened. All electrons are taken to have one mean free path λ, which isn't calculated. Correlations that make electrons heavier are left out."], "values": {"plasma_frequency_eV": 3.53, "rms_fermi_velocity_1e5_m_per_s": 3.56, "resistivity_times_mean_free_path_1e-16_ohm_m2": 14.8, "lowest_plasma_frequency_eV": 3.16, "highest_plasma_frequency_eV": 3.93, "resistivity_times_mean_free_path_along_best_axis_1e-16_ohm_m2": 11.4, "resistivity_times_mean_free_path_along_worst_axis_1e-16_ohm_m2": 17.7}, "structure": {"cell": {"a": 3.153, "b": 4.652, "c": 9.393}, "sites": [["Sc", "2a", 0, 0, 0], ["Ti", "4j", 0.5, 0, 0.2852], ["Ru", "2c", 0.5, 0.5, 0]], "relaxed_in": "r²SCAN", "starting_structure": "a calculated one from the Alexandria database"}, "ground_state": {"method": "r²SCAN", "program": "dft", "energy_above_hull_meV_per_atom": 37, "magnetic_order": "none"}, "notes_on_the_results": {"notes": ["The plasma frequency is 3.93 eV along a, 3.47 along c and 3.16 along b, with a root mean square of 3.53. On their own k-mesh, these sums have 0.65 states per eV and atom at the Fermi level.", "The resistivity times λ is 11.4 × 10⁻¹⁶ Ω m² along a, 17.2 along c and 17.7 along b, with a harmonic mean of 14.8."]}, "run_times": {"this_property": ["r²SCAN single point with band energies, 3 runs (4 atoms, 648 k-points): from 12 s (bands at 188 k-points) to 13 s (bands at 454 k-points) on 4 vCPUs (AMD EPYC), summing to 37 s.", "BoltzTraP2, band interpolation and Boltzmann transport, 2 runs (4 atoms, 4 bands): 5 s (188 irreducible k-points) and 5 s (454 irreducible k-points) on 4 vCPUs (AMD EPYC).", "Together these used 3.1 vCPU-minutes."]}}